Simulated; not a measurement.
{"property": "migration barrier of a dopant or an impurity", "host": "ZrSiO4", "host_structure": "zircon-type", "guest": "Sn", "defect": "interstitial Sn", "charge": 0, "unpaired_electrons": 0, "choice_of_charge": "A rough first look in r²SCAN tried the charges +4, +2 and 0. This one was taken as the lowest of those over part of the gap. It needn't be the stable one at a given Fermi level.", "definition": "The highest point of the lowest path that was found on which the guest can travel without end in at least one direction, counted from the defect's lowest form (a form is a relaxed local minimum), at a fixed charge and spin. As for diffusion in equilibrium, the path needn't pass through that form, though a guest that starts there has to get out of it first. The guest may take a host atom's site while that atom stays beside it (within 3.3 Å for the lowest form, unless the path has a lower one, and about 4.7 Å on the way, or 0.3 Å more in the larger cell). It leaves out the energy to form the defect, and any trapping at others.", "method": "Plane-wave PAW DFT in our DFT code, on the host's r²SCAN lattice, with the supercell fixed and all atoms free. Forms were relaxed from many starts and joined by climbing-image elastic bands, in r²SCAN at 420 eV, in 96 sites with one mean-value k-point. The search then went on from its low forms and hops in 324 sites with the Γ point. In all it took 153 relaxations and 119 bands in r²SCAN. r²SCAN's barrier is from single points on the deciding structures, at 520 eV with one mean-value k-point. HSE06's adds to each of those the change from r²SCAN to HSE06 in the 96-site cell, where both relaxed the forms and the bands. HSE06 had no search of its own. The barrier has no spin polarisation. Single points at 420 eV, with the searches' k-points, then tested the lowest form and the highest saddle against r²SCAN's triplet and, if that lay under 2.5 eV above, against a start with opposite spins. Warnings about magnetism can come from those. There is no zero-point, thermal, spin–orbit or added dispersion term.", "known_errors": "Against measured barriers of interstitials, r²SCAN missed 13 in covalent semiconductors, mostly silicon, by 0.11 eV on average (at worst 0.75 too low); 5 of H, Li and He in TiO₂, SnO₂ and In₂O₃ by 0.42 eV on average (at worst 1.15 too low); and 10 loosely measured ones, most in nitrides, by 0.43 eV on average (at worst 1.15 too low). HSE06 did about as well. None was of a halogen or in HfO₂, ZrO₂ or Al₂O₃, and a measured barrier can include trapping or be along a harder direction. The search can miss a lower form or path. A second one, with other random starts and twice the effort, moved 3 of 97 barriers by over 0.1 eV. VASP, on the same structures, came within 0.02 eV of 18 r²SCAN barriers of closed-shell defects in hosts with a gap, on average, and 0.11 at worst.", "migration_barrier_eV": {"r2SCAN": 0.43, "HSE06": 0.58}, "r2SCAN_barrier_is_for_travel": "along [0 0 1]", "directions": {"about": "These are r²SCAN's as relaxed, and those by extent count from form A. Directions and planes are in the conventional cell, and stand for their equivalents, which together may span more dimensions than one path does. All but the lowest had a lighter search, and so are upper bounds.", "r2SCAN_barriers_by_extent_of_travel_eV": {"along [0 0 1]": 0.43, "in all three dimensions": 1.86}, "if_it_never_rests_on_a_host_site": {"r2SCAN_barrier_eV": 0.04, "from_a_form_whose_r2SCAN_energy_is_eV": 0.39, "which_is": "Sn between the sites. Nearest to the guest are 5 O at 2.22 to 2.63 Å and 1 Si at 2.71 Å."}}, "path": {"about": "Structures and energies here are r²SCAN's as relaxed, before the final single points, and energies count from form A. A letter stands for all of a form's copies by symmetry, and a hop may be taken either way. Up to five of the lowest forms are listed, with those on the path. Other atoms than those named may lie well off their sites.", "forms": {"A": {"r2SCAN_energy_eV": 0.0, "is": "Sn 0.6 Å from a site of Zr, with a displaced Zr atom 2.7 Å from it. Nearest to the guest are 2 O at 2.00 Å and 2 O at 2.26 Å."}, "B": {"r2SCAN_energy_eV": 0.03, "is": "Sn 0.5 Å from a site of Zr, with a displaced Zr atom 2.7 Å from it. Nearest to the guest are 4 O at 2.01 to 2.34 Å."}, "C": {"r2SCAN_energy_eV": 0.36, "is": "Sn 0.3 Å from a site of Zr, with a displaced Zr atom 2.8 Å from it. Nearest to the guest are 3 O at 2.07 to 2.18 Å and 3 O at 2.47 to 2.55 Å."}, "D": {"r2SCAN_energy_eV": 0.39, "is": "Sn between the sites. Nearest to the guest are 5 O at 2.22 to 2.63 Å and 1 Si at 2.71 Å."}, "E": {"r2SCAN_energy_eV": 0.43, "is": "Sn between the sites. Nearest to the guest are 6 O at 2.30 to 2.48 Å, 2 Zr at 2.66 to 2.67 Å and 2 Si at 2.82 to 2.84 Å."}}, "hops": [{"hop": 1, "between": ["D", "D"], "largest_moves": "Sn by 1.4 Å", "r2SCAN_energies_along_it_eV": [0.39, 0.4, 0.43, 0.41, 0.39], "is_the_highest": true}], "a_sequence_of_hops_that_repeats": [1], "at_the_highest_saddle": "Nearest to the guest are 6 O at 2.30 to 2.46 Å, 2 Zr at 2.67 Å and 2 Si at 2.83 Å.", "r2SCAN_top_of_the_lowest_path_found_that_passes_through_A_as_relaxed_eV": 1.11}, "r2SCAN_as_relaxed_by_sites_in_the_supercell_eV": {"96": 0.38, "324": 0.43, "96, for the larger cell's form and saddle": 0.36}, "structures": {"about": "The cells are the host's r²SCAN ones. The atoms are those within 4.5 Å of the guest, in Å from it, as r²SCAN relaxed them. The saddle needn't lie beside the lowest form.", "space_group": "I4_1/amd (141)", "conventional_cell_ang": [[6.624, 0.0, 0.0], [0.0, 6.624, 0.0], [0.0, 0.0, 5.988]], "supercell_ang": [[-9.935, 9.935, 8.982], [9.935, -9.935, 8.982], [9.935, 9.935, -8.982]], "lowest_form": ["Sn 0.00 0.00 0.00", "O 1.94 -0.30 -0.38", "O -0.30 1.94 0.38", "O 0.92 -0.29 2.05", "O -0.29 0.92 -2.05", "Zr -1.89 -1.89 0.00", "O -1.67 -0.62 2.03", "O -0.62 -1.67 -2.03", "O -2.73 -0.04 -0.52", "O -0.05 -2.73 0.52", "Si -0.39 -0.44 3.00", "Si -0.44 -0.39 -3.00", "Zr 2.99 -0.39 1.55", "Zr -0.39 2.99 -1.55", "Si 3.08 -0.38 -1.52", "Si -0.38 3.08 1.52", "O 2.93 1.71 1.09", "O 1.71 2.93 -1.09", "O -2.49 2.93 -1.09", "O 2.93 -2.49 1.09", "Zr -3.75 -0.31 1.48", "O 0.83 2.99 2.59", "O 2.99 0.83 -2.59", "Zr -0.30 -3.75 -1.48", "Si 2.92 2.92 0.00", "O -0.46 0.80 4.07", "O 0.80 -0.46 -4.07", "O 2.96 -1.61 -2.56", "O -1.61 2.96 2.56", "Si -3.92 -0.29 -1.58", "Si -0.29 -3.92 1.58", "O 1.78 -3.75 -1.11", "O -3.75 1.77 1.11", "O 4.28 -0.42 -0.45", "O -0.42 4.28 0.45", "O -0.31 -1.66 4.09", "O -1.66 -0.31 -4.09"], "highest_saddle": ["Sn 0.00 0.00 0.00", "O -0.45 -1.88 1.25", "O 0.45 -1.88 -1.25", "O -0.51 1.73 1.67", "O 0.51 1.73 -1.67", "O -2.30 0.83 -0.30", "O 2.30 0.83 0.30", "Zr -1.85 -1.73 -0.82", "Zr 1.85 -1.73 0.82", "Si -1.88 1.97 0.76", "Si 1.88 1.97 -0.76", "O 1.70 -0.33 2.65", "O -1.70 -0.33 -2.65", "Si -1.70 -1.63 2.25", "Si 1.70 -1.63 -2.25", "Zr 1.76 1.81 2.23", "Zr -1.76 1.81 -2.23", "O -2.91 -1.60 1.17", "O 2.91 -1.60 -1.17", "O 1.65 3.14 0.33", "O -1.65 3.14 -0.33", "O -1.67 -0.34 3.25", "O 1.67 -0.34 -3.25", "O -2.94 2.01 1.95", "O 2.94 2.01 -1.95", "O 1.68 -3.76 0.37", "O -1.68 -3.76 -0.37", "O 1.75 -2.80 2.74", "O -1.75 -2.80 -2.74", "O 3.88 -1.51 1.18", "O -3.87 -1.51 -1.18", "Si 1.67 -1.53 3.75", "Si -1.67 -1.53 -3.75", "Zr -1.67 1.77 3.75", "Zr 1.67 1.77 -3.75", "O 0.44 1.76 4.11", "O -0.44 1.76 -4.11"]}, "warnings_in_any_run_including_those_set_aside": {"cutoff_below_recommended": "The cutoff of 420 eV is below the recommended 500 eV.", "changed_orbitals": "An atom's p, d or f electrons moved to other orbitals or atoms between two SCF runs.", "neb_electronic_states": "The barrier may be based on energies from two different electronic states.", "neb_end_point": "The last end point is at least 0.005 eV higher than another geometry on the same side of the energy maximum, so the barrier from this end point is underestimated.", "lost_moment": "An atom or the cell lost its initial magnetic moment."}, "run_times": ["a first look at one charge, with several r²SCAN relaxations side by side, in our DFT code (97 atoms): 264 s on 16 vCPUs (AMD EPYC).", "a stretch of the search, which is many r²SCAN relaxations and elastic bands, in our DFT code, 6 runs (97 to 325 atoms): 2,112 to 6,739 s each on 16 vCPUs (AMD EPYC).", "r²SCAN single point, in our DFT code, 2 runs (97 atoms): 16 to 21 s each on 16 vCPUs (AMD EPYC).", "r²SCAN single point, at the higher cutoff and on the finer mesh, in our DFT code, 3 runs (325 atoms): 89 to 118 s each on 16 vCPUs (AMD EPYC).", "relaxations in r²SCAN and then in HSE06, in our DFT code, 2 runs (97 atoms): 95 to 128 s each on 16 vCPUs (AMD EPYC).", "elastic bands in r²SCAN and then in HSE06, with their ends' relaxations, in our DFT code (97 atoms): 820 s on 16 vCPUs (AMD EPYC).", "HSE06 single point, in our DFT code (97 atoms): 68 s on 16 vCPUs (AMD EPYC).", "r²SCAN single points that test a closed shell against spin-polarised states, in our DFT code (325 atoms): 509 s on 16 vCPUs (AMD EPYC).", "r²SCAN and HSE06 single points that test a closed shell against spin-polarised states, in our DFT code, 2 runs (97 atoms): 519 to 572 s each on 16 vCPUs (AMD EPYC)."]}